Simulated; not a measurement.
{"formula": "CaPt4Au", "space_group": "F-43m", "property": "electric field gradients and quadrupole couplings", "method": {"name": "r²SCAN", "program": "dft", "known_error": "These runs use's own PAW data, which differ from the ground state's."}, "notes": ["The gradients are for atoms at rest. Vzz is the tensor's principal value of largest size.", "Spin–orbit coupling is left out, which can move the gradients at and beside Pt and Au. In our tests it moved some heavy elements' by next to nothing, and Bi's in Bi₂Se₃ by over half.", "We haven't compared a gradient at Pt with measurement, so the known error doesn't cover it."], "caution": "The crystal's structure or ground state is in some doubt; see the notes after the results.", "values": {"sites": {"Ca": {"Vzz_1e21_V_per_m2": 0.0}, "Pt": {"Vzz_1e21_V_per_m2": -16.6, "asymmetry": 0.0, "Vzz_axis": "along ⟨111⟩"}, "Au": {"Vzz_1e21_V_per_m2": 0.0}}}, "structure": {"cell": {"a": 7.528}, "sites": [["Ca", "4a", 0, 0, 0], ["Pt", "16e", 0.6247, 0.6247, 0.6247], ["Au", "4c", 0.25, 0.25, 0.25]], "relaxed_in": "r²SCAN", "starting_structure": "a calculated one from the Alexandria database"}, "ground_state": {"method": "r²SCAN", "program": "dft", "energy_above_hull_meV_per_atom": 41, "magnetic_order": "none"}, "notes_on_the_results": {"notes": ["Among the atoms of Pt, Vzz lies along 4 different directions.", "By Löwdin's projections in the DFT code, Pt's d orbitals hold 9.00 electrons, and dxy + dx²−y² − (dxz + dyz)/2 − dz² is +0.24, with z along the axis of Vzz. These counts move charge from anions to cations, so they compare only between sites with like neighbours, and to about 0.03 electron. A positive imbalance makes Vzz more positive, but uneven p orbitals, which aren't counted, often outweigh it.", "The gradient at Pt is what is left of large parts that cancel.", "The remaining notes are on the crystal's structure and ground state.", "Spin–orbit coupling takes the ground state's density of states at the Fermi level from 0.94 to 0.74 per eV per atom. So large a change may come from a sharp peak, and is then unreliable."]}, "run_times": {"this_property": ["r²SCAN single point with electric field gradients (6 atoms, 16×16×16 k-mesh): 50 s on 4 vCPUs (Intel Xeon).", "r²SCAN single point with electric field gradients on a coarser k-mesh as a check (6 atoms, 12×12×12 k-mesh): 12 s on 4 vCPUs (Intel Xeon).", "r²SCAN single point (6 atoms, 1,024 k-points): 24 s on 4 vCPUs (AMD EPYC).", "Together these used 5.7 vCPU-minutes."]}}